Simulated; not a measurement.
{"formula": "MnCu3Zn4", "space_group": "Pmma", "property": "magnetic ground state among collinear orders", "method": {"name": "r²SCAN", "program": "dft", "known_error": "On metals of V to Ni other than oxides and halides in our tests, it told rightly whether a magnet has a net moment or is an antiferromagnet in 82 of 96, made strong magnets' net moments 14% too large on average, and gave moments to 13 of 22 that have no magnetic order. Its competing phases and elements may have used any of our builds. Put on one zero, their energies agreed within 0.13 meV per atom in nine of ten, but about one magnetic run in fifty ended in another state."}, "notes": ["The moments are spins alone, and a site's is that within a sphere whose radius is about 0.4 of its atom's shortest bond.", "Plain r²SCAN's moments in the antiferromagnetic metals that we tested were about right where the measured ones are large, but 1 to 2 μB too high where those are about 2 μB or less. Plain r²SCAN also gives moments, small or large, to many metals that have no magnetic order."], "caution": "Some of these results are doubtful; see the notes after them.", "values": {"magnetic_order": "antiferromagnetic", "kind_of_order_is_decided_in_this_method": true, "net_moment_μB_per_formula_unit": 0.0, "site_moments_μB": {"Mn": [3.71, -3.71]}, "list_of_orders": [{"order": "the ground state's order (spins opposed in none of the Mn–Mn pairs at 4.26 Å, none at 4.34 Å and all at 5.57 Å)", "energy_meV_per_magnetic_atom": -34}, {"order": "parallel spins", "energy_meV_per_magnetic_atom": 0}, {"order": "spins opposed in half of the Mn–Mn pairs at 4.26 Å, none at 4.34 Å and all at 5.57 Å", "energy_meV_per_magnetic_atom": 17.1}, {"order": "spins opposed in half of the Mn–Mn pairs at 4.26 Å, none at 4.34 Å and none at 5.57 Å", "energy_meV_per_magnetic_atom": 17.8}, {"order": "spins opposed in all of the Mn–Mn pairs at 4.26 Å, none at 4.34 Å and none at 5.57 Å", "energy_meV_per_magnetic_atom": 76}]}, "structure": {"cell": {"a": 8.555, "b": 5.489, "c": 4.386}, "sites": [["Mn", "2a", 0, 0, 0], ["Cu", "2b", 0, 0.5, 0], ["Cu", "2e", 0.25, 0, 0.3914], ["Cu", "2f", 0.25, 0.5, 0.3765], ["Zn", "4h", 0, 0.2579, 0.5], ["Zn", "4k", 0.25, 0.2563, 0.8883]], "relaxed_in": "r²SCAN", "starting_structure": "a calculated one from the Alexandria database"}, "ground_state": {"method": "r²SCAN", "program": "dft", "energy_above_hull_meV_per_atom": 34}, "notes_on_the_results": {"notes": ["By their coarse meshes of k-points, the list's energies can be several meV off.", "Spins are parallel out to 4.39 Å, and opposed in all of the Mn–Mn pairs at 5.49 Å and in none at 6.13 Å. The spins form alternating (010) layers, 5.5 Å apart.", "This is the lowest state found from 12 collinear starts. The list's distances and energies, per Mn, are from rougher runs with fewer k-points, on the structure to which parallel spins first relaxed. With the two compared states relaxed and with the full k-points, this state lies 41 meV per Mn below parallel spins. The list leaves out further states, from +43 up."]}}